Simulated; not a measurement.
{"formula": "Hg2Cd", "space_group": "I4/mmm", "property": "electric field gradients and quadrupole couplings", "method": {"name": "r²SCAN", "program": "dft", "known_error": "These runs use's own PAW data, which differ from the ground state's."}, "notes": ["The gradients are for atoms at rest. Vzz is the tensor's principal value of largest size. A coupling is the size of eQVzz/h, for the isotope's tabulated quadrupole moment Q (Stone, IAEA, INDC(NDS)-0833, 2021).", "Spin–orbit coupling is left out, which can move the gradients at and beside Hg. In our tests it moved some heavy elements' by next to nothing, and Bi's in Bi₂Se₃ by over half.", "We haven't compared a gradient at Hg with measurement, so the known error doesn't cover it."], "caution": "Some of these results are doubtful; see the notes after them.", "values": {"sites": {"Hg": {"Vzz_1e21_V_per_m2": -24.2, "asymmetry": 0.0, "Vzz_axis": "along c (along its bonds to Cd and Hg)", "isotope": "201Hg", "quadrupole_coupling_size_MHz": 226, "highest_NQR_line_MHz": 113}, "Cd": {"Vzz_1e21_V_per_m2": -11.0, "asymmetry": 0.0}}}, "structure": {"cell": {"a": 4.082, "c": 8.589}, "sites": [["Hg", "4e", 0, 0, 0.3328], ["Cd", "2a", 0, 0, 0]], "relaxed_in": "r²SCAN", "starting_structure": "a calculated one from the Materials Project"}, "ground_state": {"method": "r²SCAN", "program": "dft", "energy_above_hull_meV_per_atom": 8, "magnetic_order": "none"}, "notes_on_the_results": {"notes": ["At Cd, a coarser mesh of k-points may change the gradient by up to a quarter, or by 0.04 × 10²¹ V/m² where it is small.", "The remaining notes are on the crystal's structure and ground state.", "Learned potentials relaxed some other structures of this formula and put them higher, and DFT didn't calculate them, so one may still be lower."]}, "run_times": {"this_property": ["r²SCAN single point with electric field gradients (3 atoms, 16,000 k-points): 79 s on 4 vCPUs (Intel Xeon).", "r²SCAN single point with electric field gradients on a coarser k-mesh as a check (3 atoms, 5,488 k-points): 56 s on 4 vCPUs (Intel Xeon).", "Together these used 9.0 vCPU-minutes."]}}